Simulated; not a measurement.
{"formula": "La2Cu4Ga3Ge", "space_group": "P-4m2", "property": "electric field gradients and quadrupole couplings", "method": {"name": "r²SCAN", "program": "dft", "known_error": "In our tests on 74 crystals, 83 quadrupole couplings of various elements lay typically 10% from the measured ones, and within 25% four times in five, though small ones can be far off."}, "caution": "Some of these results are doubtful; see the notes after them.", "structure": {"cell": {"a": 4.279, "c": 9.986}, "sites": [["La", "2g", 0, 0.5, 0.2486], ["Cu", "1a", 0, 0, 0], ["Cu", "1b", 0.5, 0.5, 0], ["Cu", "2g", 0, 0.5, 0.6282], ["Ga", "1c", 0.5, 0.5, 0.5], ["Ga", "2g", 0, 0.5, 0.8756], ["Ge", "1d", 0, 0, 0.5]], "relaxed_in": "r²SCAN", "starting_structure": "a calculated one from the Alexandria database"}, "values": {"sites": null}, "ground_state": {"method": "r²SCAN", "program": "dft", "energy_above_hull_meV_per_atom": 49, "magnetic_order": "none"}, "notes_on_the_results": {"notes": ["The gradients are for atoms at rest. Vzz is the tensor's principal value of largest size, in 10²¹ V/m², and η its asymmetry. C_Q is the size of eQVzz/h, for ⁶³Cu, which has spin 3/2 and Q = −220 mb (Stone, IAEA, INDC(NDS)-0833, 2021). A site's number counts its element's sites in the structure's order. None is given as a value, since a gradient at Cu didn't settle.", "At Cu1, Vzz = −0.184 along c and η = 0, so ⁶³Cu has C_Q = 0.978 MHz and its NQR line at 0.489 MHz.", "The gradient at Cu2 didn't settle, since its Vzz of about +0.02 changes by 0.04 on a coarser mesh of k-points.", "At Cu3, Vzz = +0.21 along c (towards a neighbouring Ga) and η = 0.55, so ⁶³Cu has C_Q = 1.12 MHz and its NQR line at 0.588 MHz. A coarser mesh of k-points changes it by 9%.", "By Löwdin's projections, Cu1's d orbitals hold 9.69 electrons, and dxy + dx²−y² − (dxz + dyz)/2 − dz² is +0.01, with z along the axis of Vzz; Cu3's d orbitals hold 9.67 electrons, and dxy + dx²−y² − (dxz + dyz)/2 − dz² is −0.01, with z along the axis of Vzz. These counts move charge from anions to cations, so they compare only between sites with like neighbours, and to about 0.03 electron. A positive imbalance makes Vzz more positive, but uneven p orbitals, which aren't counted, often outweigh it.", "Vzz at other sites: La +4.93, Ga1 −8.27, Ga2 +1.16, Ge −10.2.", "At another element's site that isn't called unsure, a coarser mesh of k-points may change the gradient by up to a quarter, or by 0.04 × 10²¹ V/m² where it is small."]}, "run_times": {"this_property": ["r²SCAN single point with electric field gradients (10 atoms, 2,250 k-points): 59 s on 16 vCPUs (AMD EPYC).", "r²SCAN single point with electric field gradients (10 atoms, 1,024 k-points): 84 s on 4 vCPUs (AMD EPYC).", "r²SCAN single point (10 atoms, 486 k-points): 66 s on 4 vCPUs (AMD EPYC).", "Together these used 26 vCPU-minutes."]}}